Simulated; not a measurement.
{"material": "amorphous Al₀.₇Si₀.₃O₁.₆₅ on Si", "family": "amorphous insulators on silicon, germanium and other cubic channels", "design": {"channel": "Si", "host": "Al", "guest": "Si", "share": 0.3, "nitrogen": 0}, "what": "one periodic stack of amorphous Al₀.₇Si₀.₃O₁.₆₅ and Si(001), with two interfaces", "formula": "Al36O100Si103", "method": "A stack is periodic, with two abrupt interfaces on Si(001), and has no native oxide, interlayer, hydrogen or fixed charge. The insulator has just enough extra anions to take the electrons of the faces' cut bonds. The insulator was melted and quenched between the faces by the learned potential PET-MAD, with every mass set to 25 u, under restraints that keep the channel whole, its back bonds free of anions, the anions apart and the film unpolarised. Then r²SCAN relaxed it for up to about eight steps at one k-point, with the channel's inner planes held, and lined up the two sides by the potentials at their atoms. The insulator's edges are medians over 6 cells of the glass alone, which PET-MAD quenched and r²SCAN relaxed. They are from PBE0 with 1/ε∞ of exact exchange, in one snapshot of PET-MAD's zero-point and 300 K vibrations. The channel's edges are HSE06's at r²SCAN's lattice, with the valence edge raised as spin–orbit coupling raises r²SCAN's. The code is our DFT code, but for the channel's lattice and spin–orbit shift and the glass's ε∞, which are VASP's.", "check_against_measurements": {"summary": "This method failed its check, against internal photoemission from one group on 12 channels and photoemission from seven groups on silicon. Between channels, a change in the insulator's conduction edge over the channel's valence edge was 0.68 eV off (root mean square), where 0.5 was allowed and predicting no change gives 0.70. A change of insulator was 0.69 eV off for electrons, against 0.64, and 0.87 for holes, against 0.92. Without silica, both were about twice as far off as predicting no change. Against internal photoemission, the conduction edges of insulators other than silica lay 0.5 eV too low on silicon, on average, and 0.5 eV too high on germanium. Barriers for holes were 0.7 eV too high on average, and Al₂O₃'s and HfO₂'s on silicon 0.9 to 2.3 eV too high. Nine of the alloy channels weren't compared, SiGe among them. The channel's gap, which the barrier for electrons subtracts, is unchecked, as are the density, the permittivity and the bonds.", "properties": {}}, "caveats": ["The potential feels no long-range field, and it sets where the ions near the interface end up, and so the interface's dipole. Melting eight pairs again in r²SCAN moved their mean barriers by up to 0.7 eV, and the standard errors leave that out.", "A stack has a gap if r²SCAN gives it over 0.3 eV at its one k-point. The others are averaged in, and the mean is unsound if they are the majority.", "By our own rule, a cell is partly crystallised if its cations' strongest Bragg peak is over half a perfect crystal's. Glassy ones have 0.15 to 0.4 of it, and some lie between.", "The hybrid's gaps of these glasses can miss those of real films by about 2 eV either way. Silica's is 9.9 eV against a measured 8.9 (Afanas'ev and Stesmans, 2000)."], "why_null": "On silicon, melts by this potential put the conduction edges of Al₂O₃, AlN and ZrO₂ 0.9 to 1.7 eV below those from internal photoemission, so such melts' barriers are left null where the cations are mostly Al or mostly Zr.", "against_photoemission": "This very pair wasn't compared. In the check's Al₂O₃ on Si, the insulator's conduction edge over the channel's valence edge is 1.37 eV below the median of 4 series of measurements (whose values span 0.6 eV), and the barrier for holes is 1.87 eV above the median of 6 series of measurements (whose values span 1.0 eV). This design may miss by another amount.", "this_stack": {"electron_barrier_ev": null, "hole_barrier_ev": null, "r2scan_gap_at_one_k_point_ev": 0.996}, "mean_of_all_stacks": {"electron_barrier_ev": null, "hole_barrier_ev": null, "percent_with_a_gap": 100.0}, "partly_crystallised": false, "strongest_bragg_peak_of_the_cations": 0.197, "mean_atom_of_the_channel_faces": {"bonds_to_insulator_anions": 2.0, "bonds_to_insulator_cations": 0.0, "bonds_along_the_face": 0.0, "share_with_under_four_bonds": 0.0}, "largest_force_left_ev_angstrom": 0.056, "quench_ps": 13.8, "structure_from_learned_potential": {"lattice_angstrom": [[10.88, 0.0, 0.0], [0.0, 10.88, 0.0], [0.0, 0.0, 32.616]], "sites_fractional": [["Si", 0.0411, 0.0311, 0.4189], ["Si", 0.238, 0.2499, 0.4192], ["Si", 0.9936, 0.5035, 0.4176], ["Si", 0.2856, 0.7771, 0.4145], ["Si", 0.497, 0.9766, 0.4201], ["Si", 0.7914, 0.292, 0.4213], ["Si", 0.541, 0.5338, 0.4184], ["Si", 0.7334, 0.7525, 0.4155], ["Si", 0.1317, 0.3871, 0.3761], ["Si", 0.3889, 0.1358, 0.3815], ["Si", 0.1375, 0.8853, 0.3754], ["Si", 0.3899, 0.6291, 0.3756], ["Si", 0.6427, 0.3865, 0.3772], ["Si", 0.8847, 0.1338, 0.38], ["Si", 0.6262, 0.8817, 0.3718], ["Si", 0.8811, 0.6406, 0.3767], ["Si", 0.0049, 0.2559, 0.3348], ["Si", 0.2629, 0.0115, 0.3348], ["Si", 0.008, 0.7595, 0.3344], ["Si", 0.2578, 0.5068, 0.3343], ["Si", 0.5097, 0.2576, 0.3366], ["Si", 0.7587, 0.0099, 0.3351], ["Si", 0.5038, 0.7539, 0.3317], ["Si", 0.7594, 0.51, 0.3336], ["Si", 0.125, 0.125, 0.2919], ["Si", 0.375, 0.375, 0.2919], ["Si", 0.125, 0.625, 0.2919], ["Si", 0.375, 0.875, 0.2919], ["Si", 0.625, 0.125, 0.2919], ["Si", 0.875, 0.375, 0.2919], ["Si", 0.625, 0.625, 0.2919], ["Si", 0.875, 0.875, 0.2919], ["Si", 0.0, 0.0, 0.2502], ["Si", 0.25, 0.25, 0.2502], ["Si", 0.0, 0.5, 0.2502], ["Si", 0.25, 0.75, 0.2502], ["Si", 0.5, 0.0, 0.2502], ["Si", 0.75, 0.25, 0.2502], ["Si", 0.5, 0.5, 0.2502], ["Si", 0.75, 0.75, 0.2502], ["Si", 0.125, 0.375, 0.2085], ["Si", 0.375, 0.125, 0.2085], ["Si", 0.125, 0.875, 0.2085], ["Si", 0.375, 0.625, 0.2085], ["Si", 0.625, 0.375, 0.2085], ["Si", 0.875, 0.125, 0.2085], ["Si", 0.625, 0.875, 0.2085], ["Si", 0.875, 0.625, 0.2085], ["Si", 0.0, 0.25, 0.1668], ["Si", 0.25, 0.0, 0.1668], ["Si", 0.0, 0.75, 0.1668], ["Si", 0.25, 0.5, 0.1668], ["Si", 0.5, 0.25, 0.1668], ["Si", 0.75, 0.0, 0.1668], ["Si", 0.5, 0.75, 0.1668], ["Si", 0.75, 0.5, 0.1668], ["Si", 0.125, 0.125, 0.1251], ["Si", 0.375, 0.375, 0.1251], ["Si", 0.125, 0.625, 0.1251], ["Si", 0.375, 0.875, 0.1251], ["Si", 0.625, 0.125, 0.1251], ["Si", 0.875, 0.375, 0.1251], ["Si", 0.625, 0.625, 0.1251], ["Si", 0.875, 0.875, 0.1251], ["Si", 0.9889, 0.0079, 0.0841], ["Si", 0.2411, 0.2555, 0.0841], ["Si", 0.995, 0.5041, 0.0812], ["Si", 0.245, 0.7541, 0.0829], ["Si", 0.4977, 0.0013, 0.0819], ["Si", 0.7455, 0.2519, 0.0821], ["Si", 0.4918, 0.5072, 0.0848], ["Si", 0.7476, 0.7526, 0.0812], ["Si", 0.11, 0.3694, 0.0398], ["Si", 0.3669, 0.1315, 0.0439], ["Si", 0.1147, 0.8837, 0.0446], ["Si", 0.3647, 0.6258, 0.0411], ["Si", 0.6134, 0.3814, 0.0443], ["Si", 0.8594, 0.121, 0.0384], ["Si", 0.6143, 0.8716, 0.0379], ["Si", 0.8749, 0.6316, 0.037], ["Si", 0.0049, 0.2203, 0.9962], ["Si", 0.2234, 0.024, 0.0043], ["Si", 0.9797, 0.7903, 0.997], ["Si", 0.2501, 0.4845, 0.0016], ["Si", 0.4618, 0.2821, 0.004], ["Si", 0.7511, 0.9764, 0.9943], ["Si", 0.5071, 0.7232, 0.9966], ["Si", 0.7182, 0.5207, 0.0027], ["O", 0.4862, 0.1343, 0.8886], ["O", 0.541, 0.3969, 0.9084], ["O", 0.5059, 0.2163, 0.4888], ["Al", 0.566, 0.9541, 0.7043], ["Al", 0.5407, 0.4787, 0.7054], ["O", 0.2785, 0.3168, 0.461], ["Al", 0.6402, 0.0979, 0.9097], ["Al", 0.0153, 0.7842, 0.566], ["O", 0.118, 0.2847, 0.754], ["Al", 0.9026, 0.171, 0.6402], ["O", 0.2082, 0.0068, 0.5342], ["Si", 0.6938, 0.9199, 0.488], ["O", 0.5386, 0.3183, 0.6931], ["O", 0.8679, 0.6953, 0.5646], ["Al", 0.7026, 0.3905, 0.9184], ["Si", 0.5072, 0.008, 0.6128], ["O", 0.665, 0.8188, 0.5225], ["O", 0.7505, 0.7521, 0.7769], ["Al", 0.6769, 0.1691, 0.5979], ["O", 0.0838, 0.7646, 0.5148], ["O", 0.1372, 0.1425, 0.4287], ["O", 0.1871, 0.5213, 0.8832], ["O", 0.3879, 0.0169, 0.8072], ["Al", 0.4838, 0.008, 0.8532], ["O", 0.9628, 0.1134, 0.6889], ["Si", 0.4065, 0.4821, 0.6287], ["O", 0.2676, 0.9509, 0.9639], ["O", 0.9475, 0.2463, 0.9519], ["Al", 0.0889, 0.9342, 0.5083], ["Al", 0.4397, 0.2683, 0.9151], ["Si", 0.207, 0.2698, 0.7945], ["O", 0.6868, 0.0114, 0.9512], ["O", 0.4427, 0.5462, 0.6709], ["O", 0.6162, 0.6231, 0.9872], ["Al", 0.3119, 0.5506, 0.8457], ["Al", 0.4731, 0.364, 0.7925], ["O", 0.9439, 0.9108, 0.7402], ["O", 0.2356, 0.7182, 0.4573], ["Si", 0.8443, 0.544, 0.6859], ["O", 0.7293, 0.2307, 0.9105], ["O", 0.2736, 0.7659, 0.6622], ["O", 0.9583, 0.6066, 0.9081], ["Si", 0.1406, 0.6488, 0.4871], ["O", 0.1681, 0.3461, 0.5715], ["Al", 0.7015, 0.303, 0.6886], ["Al", 0.0987, 0.4105, 0.7151], ["O", 0.7537, 0.0468, 0.5106], ["O", 0.5033, 0.2181, 0.9614], ["O", 0.6568, 0.2713, 0.5542], ["O", 0.2014, 0.3819, 0.8274], ["O", 0.6387, 0.6444, 0.4324], ["O", 0.7534, 0.2476, 0.6425], ["O", 0.1654, 0.8546, 0.5921], ["Si", 0.3898, 0.7648, 0.9061], ["O", 0.531, 0.4435, 0.6069], ["O", 0.1708, 0.8161, 0.7324], ["O", 0.8302, 0.6855, 0.6972], ["O", 0.6943, 0.5639, 0.8906], ["Al", 0.5421, 0.5261, 0.8767], ["Si", 0.1792, 0.3696, 0.8783], ["O", 0.1803, 0.5501, 0.964], ["Al", 0.5729, 0.4192, 0.556], ["Si", 0.8607, 0.7391, 0.8101], ["Al", 0.805, 0.0098, 0.8362], ["O", 0.2859, 0.6105, 0.7985], ["O", 0.2377, 0.7557, 0.9076], ["O", 0.4571, 0.4842, 0.7532], ["Al", 0.9281, 0.5656, 0.5933], ["O", 0.2026, 0.5606, 0.5197], ["Al", 0.1128, 0.6334, 0.9244], ["O", 0.5448, 0.9312, 0.6529], ["O", 0.9535, 0.4701, 0.7089], ["O", 0.5106, 0.1562, 0.6291], ["O", 0.897, 0.3964, 0.431], ["O", 0.8339, 0.0957, 0.5971], ["Al", 0.8831, 0.0698, 0.5466], ["Si", 0.3023, 0.802, 0.7087], ["O", 0.2935, 0.3083, 0.9001], ["O", 0.0614, 0.7794, 0.9534], ["O", 0.866, 0.8816, 0.9845], ["O", 0.6129, 0.0276, 0.5798], ["O", 0.0644, 0.6574, 0.6011], ["O", 0.3291, 0.161, 0.6982], ["Al", 0.2264, 0.011, 0.8029], ["O", 0.3503, 0.2591, 0.7809], ["Al", 0.4204, 0.3456, 0.4833], ["Al", 0.425, 0.2395, 0.6644], ["O", 0.2205, 0.5038, 0.728], ["O", 0.8548, 0.6107, 0.8351], ["Al", 0.381, 0.0733, 0.7442], ["O", 0.7282, 0.9354, 0.7126], ["Al", 0.6532, 0.192, 0.5032], ["O", 0.3313, 0.3465, 0.6357], ["O", 0.7766, 0.8428, 0.4542], ["O", 0.0409, 0.5763, 0.4592], ["Al", 0.8105, 0.8037, 0.7308], ["Al", 0.1606, 0.1683, 0.7116], ["Al", 0.6651, 0.1623, 0.7668], ["O", 0.7459, 0.2509, 0.4654], ["O", 0.6066, 0.2845, 0.7925], ["O", 0.0181, 0.9712, 0.4636], ["O", 0.1132, 0.9054, 0.8052], ["O", 0.1633, 0.1506, 0.8233], ["O", 0.2008, 0.1092, 0.6115], ["O", 0.7611, 0.4424, 0.9638], ["O", 0.7585, 0.198, 0.7237], ["O", 0.3052, 0.5651, 0.6012], ["O", 0.9712, 0.2033, 0.5364], ["Al", 0.177, 0.2669, 0.6234], ["Al", 0.8936, 0.2527, 0.9014], ["O", 0.3985, 0.9186, 0.7184], ["O", 0.7883, 0.0672, 0.7845], ["Si", 0.2363, 0.9914, 0.5825], ["O", 0.1367, 0.2951, 0.6776], ["O", 0.4536, 0.7556, 0.9505], ["O", 0.7094, 0.4686, 0.7], ["O", 0.9688, 0.9338, 0.5471], ["O", 0.5793, 0.9822, 0.4631], ["O", 0.2143, 0.0638, 0.7513], ["Al", 0.0675, 0.1178, 0.8675], ["O", 0.6559, 0.5466, 0.5412], ["O", 0.3793, 0.6945, 0.7312], ["O", 0.0613, 0.2802, 0.8835], ["O", 0.4323, 0.8794, 0.8796], ["O", 0.451, 0.458, 0.8362], ["Al", 0.7234, 0.6842, 0.5405], ["O", 0.8457, 0.4042, 0.8848], ["O", 0.4868, 0.4706, 0.4584], ["O", 0.905, 0.1174, 0.865], ["O", 0.0075, 0.2677, 0.6141], ["O", 0.4206, 0.6357, 0.8802], ["O", 0.1307, 0.9986, 0.8921], ["O", 0.385, 0.8804, 0.43], ["O", 0.9483, 0.4437, 0.5599], ["O", 0.8535, 0.5258, 0.6374], ["O", 0.4135, 0.4087, 0.5357], ["Al", 0.2117, 0.7117, 0.6172], ["Al", 0.2711, 0.4656, 0.5536], ["Si", 0.3257, 0.5737, 0.753], ["Si", 0.8481, 0.5553, 0.8806], ["Si", 0.0599, 0.84, 0.7648], ["O", 0.3789, 0.9613, 0.5937], ["O", 0.1202, 0.1246, 0.9891], ["O", 0.9868, 0.7201, 0.7813], ["O", 0.5448, 0.0798, 0.7401], ["Al", 0.164, 0.8923, 0.9286], ["O", 0.8649, 0.8615, 0.8378], ["Al", 0.8518, 0.0526, 0.7277], ["O", 0.36, 0.3863, 0.9876], ["O", 0.6545, 0.0173, 0.859], ["Si", 0.014, 0.3144, 0.565]]}, "structure_after_r2scan": {"lattice_angstrom": [[10.88, 0.0, 0.0], [0.0, 10.88, 0.0], [0.0, 0.0, 32.616]], "sites_fractional": [["Si", 0.0406, 0.0228, 0.4185], ["Si", 0.2354, 0.2413, 0.4182], ["Si", 0.99, 0.4926, 0.4161], ["Si", 0.2849, 0.7685, 0.414], ["Si", 0.4939, 0.9664, 0.4192], ["Si", 0.79, 0.2819, 0.4195], ["Si", 0.5398, 0.5259, 0.4174], ["Si", 0.7318, 0.7416, 0.4132], ["Si", 0.1304, 0.3798, 0.3754], ["Si", 0.3885, 0.129, 0.3817], ["Si", 0.1369, 0.8781, 0.3757], ["Si", 0.3888, 0.6226, 0.3754], ["Si", 0.6411, 0.3793, 0.3769], ["Si", 0.8844, 0.1256, 0.3797], ["Si", 0.6245, 0.8749, 0.3712], ["Si", 0.8815, 0.6333, 0.3759], ["Si", 0.0023, 0.2515, 0.3343], ["Si", 0.2608, 0.0072, 0.3349], ["Si", 0.0062, 0.7563, 0.334], ["Si", 0.2548, 0.5034, 0.334], ["Si", 0.5069, 0.2537, 0.3362], ["Si", 0.7561, 0.0062, 0.3347], ["Si", 0.5002, 0.7498, 0.3313], ["Si", 0.7564, 0.5056, 0.3334], ["Si", 0.125, 0.125, 0.2919], ["Si", 0.375, 0.375, 0.2919], ["Si", 0.125, 0.625, 0.2919], ["Si", 0.375, 0.875, 0.2919], ["Si", 0.625, 0.125, 0.2919], ["Si", 0.875, 0.375, 0.2919], ["Si", 0.625, 0.625, 0.2919], ["Si", 0.875, 0.875, 0.2919], ["Si", 0.0, 0.0, 0.2502], ["Si", 0.25, 0.25, 0.2502], ["Si", 0.0, 0.5, 0.2502], ["Si", 0.25, 0.75, 0.2502], ["Si", 0.5, 0.0, 0.2502], ["Si", 0.75, 0.25, 0.2502], ["Si", 0.5, 0.5, 0.2502], ["Si", 0.75, 0.75, 0.2502], ["Si", 0.125, 0.375, 0.2085], ["Si", 0.375, 0.125, 0.2085], ["Si", 0.125, 0.875, 0.2085], ["Si", 0.375, 0.625, 0.2085], ["Si", 0.625, 0.375, 0.2085], ["Si", 0.875, 0.125, 0.2085], ["Si", 0.625, 0.875, 0.2085], ["Si", 0.875, 0.625, 0.2085], ["Si", 0.0, 0.25, 0.1668], ["Si", 0.25, 0.0, 0.1668], ["Si", 0.0, 0.75, 0.1668], ["Si", 0.25, 0.5, 0.1668], ["Si", 0.5, 0.25, 0.1668], ["Si", 0.75, 0.0, 0.1668], ["Si", 0.5, 0.75, 0.1668], ["Si", 0.75, 0.5, 0.1668], ["Si", 0.125, 0.125, 0.1251], ["Si", 0.375, 0.375, 0.1251], ["Si", 0.125, 0.625, 0.1251], ["Si", 0.375, 0.875, 0.1251], ["Si", 0.625, 0.125, 0.1251], ["Si", 0.875, 0.375, 0.1251], ["Si", 0.625, 0.625, 0.1251], ["Si", 0.875, 0.875, 0.1251], ["Si", 0.9912, 0.0047, 0.084], ["Si", 0.2438, 0.2513, 0.0841], ["Si", 0.9978, 0.5003, 0.0812], ["Si", 0.2478, 0.7506, 0.083], ["Si", 0.5003, 0.9979, 0.082], ["Si", 0.7474, 0.2492, 0.0822], ["Si", 0.4944, 0.5036, 0.0844], ["Si", 0.7497, 0.7494, 0.0812], ["Si", 0.1112, 0.3626, 0.0397], ["Si", 0.3675, 0.1239, 0.0435], ["Si", 0.1165, 0.8777, 0.0447], ["Si", 0.3651, 0.6199, 0.0405], ["Si", 0.6145, 0.3751, 0.0437], ["Si", 0.8607, 0.1167, 0.0383], ["Si", 0.6157, 0.8662, 0.0377], ["Si", 0.8756, 0.6248, 0.0367], ["Si", 0.0077, 0.212, 0.9965], ["Si", 0.2236, 0.0163, 0.0039], ["Si", 0.9815, 0.7828, 0.9981], ["Si", 0.2534, 0.4737, 0.0018], ["Si", 0.4635, 0.273, 0.0039], ["Si", 0.7562, 0.9681, 0.995], ["Si", 0.5106, 0.7144, 0.9972], ["Si", 0.7196, 0.5132, 0.0021], ["O", 0.492, 0.1174, 0.8883], ["O", 0.5463, 0.3805, 0.907], ["O", 0.5038, 0.206, 0.4862], ["Al", 0.5695, 0.9295, 0.7032], ["Al", 0.5419, 0.4545, 0.7041], ["O", 0.2749, 0.3092, 0.4601], ["Al", 0.6454, 0.0823, 0.9097], ["Al", 0.0139, 0.7642, 0.5645], ["O", 0.1262, 0.2611, 0.7544], ["Al", 0.8952, 0.145, 0.636], ["O", 0.2111, 0.9837, 0.5338], ["Si", 0.6927, 0.9036, 0.4859], ["O", 0.5424, 0.2958, 0.6914], ["O", 0.8672, 0.6742, 0.5624], ["Al", 0.707, 0.3744, 0.9185], ["Si", 0.5076, 0.9839, 0.6115], ["O", 0.6665, 0.7994, 0.52], ["O", 0.7541, 0.7285, 0.7757], ["Al", 0.6741, 0.1473, 0.5941], ["O", 0.0833, 0.7463, 0.5139], ["O", 0.1349, 0.1351, 0.4292], ["O", 0.1923, 0.5047, 0.8826], ["O", 0.394, 0.9959, 0.8067], ["Al", 0.4903, 0.9902, 0.8535], ["O", 0.9392, 0.0759, 0.6818], ["Si", 0.4048, 0.4577, 0.6276], ["O", 0.2683, 0.9417, 0.9633], ["O", 0.9488, 0.2377, 0.952], ["Al", 0.0908, 0.9152, 0.507], ["Al", 0.4446, 0.2523, 0.9151], ["Si", 0.2105, 0.2494, 0.7962], ["O", 0.6929, 0.9989, 0.9511], ["O", 0.4436, 0.5218, 0.6698], ["O", 0.6185, 0.6152, 0.9856], ["Al", 0.3165, 0.5372, 0.846], ["Al", 0.4768, 0.3453, 0.7932], ["O", 0.9469, 0.8895, 0.7389], ["O", 0.2352, 0.7045, 0.4566], ["Si", 0.8461, 0.5196, 0.6845], ["O", 0.7336, 0.2155, 0.9092], ["O", 0.2777, 0.7411, 0.6603], ["O", 0.963, 0.5929, 0.9065], ["Si", 0.1408, 0.6321, 0.4856], ["O", 0.1696, 0.3243, 0.5713], ["Al", 0.7042, 0.2799, 0.6866], ["Al", 0.0989, 0.3827, 0.7149], ["O", 0.7533, 0.0296, 0.5086], ["O", 0.5071, 0.2062, 0.9615], ["O", 0.6529, 0.2503, 0.5515], ["O", 0.1965, 0.3631, 0.8272], ["O", 0.6374, 0.6363, 0.4321], ["O", 0.7481, 0.2249, 0.6395], ["O", 0.1646, 0.8321, 0.5918], ["Si", 0.3922, 0.7501, 0.9066], ["O", 0.5276, 0.417, 0.6054], ["O", 0.1715, 0.7942, 0.7291], ["O", 0.8366, 0.6607, 0.6967], ["O", 0.6987, 0.5499, 0.8888], ["Al", 0.5463, 0.5114, 0.8766], ["Si", 0.1826, 0.3531, 0.8784], ["O", 0.1829, 0.5337, 0.963], ["Al", 0.5706, 0.3981, 0.5541], ["Si", 0.8651, 0.7176, 0.8086], ["Al", 0.8105, 0.9908, 0.8355], ["O", 0.2864, 0.5869, 0.7975], ["O", 0.2402, 0.7395, 0.9079], ["O", 0.4573, 0.4598, 0.7519], ["Al", 0.9263, 0.5446, 0.5913], ["O", 0.2007, 0.5431, 0.5188], ["Al", 0.1143, 0.6203, 0.9253], ["O", 0.5485, 0.9095, 0.6518], ["O", 0.9545, 0.441, 0.7065], ["O", 0.5081, 0.1323, 0.6269], ["O", 0.8914, 0.3891, 0.4308], ["O", 0.8298, 0.0783, 0.5918], ["Al", 0.885, 0.0507, 0.5424], ["Si", 0.305, 0.7778, 0.7069], ["O", 0.2999, 0.2897, 0.8976], ["O", 0.063, 0.7657, 0.9538], ["O", 0.8732, 0.8774, 0.9835], ["O", 0.6108, 0.0038, 0.5778], ["O", 0.0622, 0.6364, 0.6002], ["O", 0.3461, 0.1387, 0.7004], ["Al", 0.2307, 0.9873, 0.8046], ["O", 0.3533, 0.2415, 0.7834], ["Al", 0.4188, 0.3358, 0.4806], ["Al", 0.4299, 0.217, 0.6631], ["O", 0.2195, 0.4795, 0.7271], ["O", 0.8611, 0.59, 0.8337], ["Al", 0.3913, 0.0421, 0.7468], ["O", 0.7295, 0.9075, 0.7116], ["Al", 0.6504, 0.1737, 0.4994], ["O", 0.3297, 0.3228, 0.6364], ["O", 0.7772, 0.8316, 0.4521], ["O", 0.0391, 0.5618, 0.4584], ["Al", 0.8159, 0.7799, 0.7299], ["Al", 0.1892, 0.1527, 0.7147], ["Al", 0.6702, 0.1411, 0.7664], ["O", 0.7465, 0.2343, 0.4634], ["O", 0.6084, 0.2634, 0.7912], ["O", 0.0185, 0.9617, 0.4636], ["O", 0.1209, 0.8784, 0.8029], ["O", 0.1658, 0.1282, 0.8234], ["O", 0.206, 0.0841, 0.6115], ["O", 0.7632, 0.4355, 0.9627], ["O", 0.7585, 0.1766, 0.7226], ["O", 0.3028, 0.541, 0.6005], ["O", 0.9779, 0.1821, 0.5345], ["Al", 0.1765, 0.24, 0.6228], ["Al", 0.8976, 0.2374, 0.9015], ["O", 0.4031, 0.8928, 0.7174], ["O", 0.793, 0.0459, 0.7835], ["Si", 0.2384, 0.9666, 0.5819], ["O", 0.1395, 0.2625, 0.6784], ["O", 0.4558, 0.746, 0.9506], ["O", 0.7112, 0.446, 0.6986], ["O", 0.9703, 0.9149, 0.5463], ["O", 0.5775, 0.9711, 0.4628], ["O", 0.2248, 0.0404, 0.7523], ["Al", 0.0717, 0.0996, 0.8685], ["O", 0.6563, 0.5264, 0.5415], ["O", 0.3789, 0.6696, 0.7301], ["O", 0.0662, 0.2609, 0.8841], ["O", 0.4334, 0.8622, 0.8784], ["O", 0.4554, 0.4449, 0.8355], ["Al", 0.7232, 0.6638, 0.5375], ["O", 0.8503, 0.3885, 0.8842], ["O", 0.4858, 0.4631, 0.4578], ["O", 0.9097, 0.0988, 0.8646], ["O", 0.0083, 0.2424, 0.613], ["O", 0.4246, 0.621, 0.8804], ["O", 0.1367, 0.9749, 0.8893], ["O", 0.3815, 0.8725, 0.4313], ["O", 0.949, 0.4205, 0.5594], ["O", 0.8538, 0.5043, 0.6359], ["O", 0.412, 0.3922, 0.5342], ["Al", 0.2106, 0.6885, 0.6157], ["Al", 0.2693, 0.4454, 0.5516], ["Si", 0.3258, 0.5488, 0.752], ["Si", 0.852, 0.539, 0.8799], ["Si", 0.0635, 0.8176, 0.7625], ["O", 0.38, 0.9324, 0.5933], ["O", 0.122, 0.1164, 0.9868], ["O", 0.989, 0.6979, 0.7786], ["O", 0.5524, 0.0515, 0.7407], ["Al", 0.1667, 0.8766, 0.9292], ["O", 0.8696, 0.8417, 0.8355], ["Al", 0.8492, 0.0278, 0.7243], ["O", 0.3628, 0.3764, 0.986], ["O", 0.6599, 0.9986, 0.8585], ["Si", 0.0166, 0.2922, 0.564]]}, "definitions": "The barrier for holes is the channel's valence edge less the insulator's, and that for electrons is the insulator's conduction edge less the channel's. By our own rule, the glass's valence edge passes over one filled level for every 20 anions, which in oxides usually puts it 0.2 to 0.7 eV under the highest, and with nitrogen can put it further. Its conduction edge passes over up to as many empty levels that are spread over fewer than ten atoms.", "run_times": ["r²SCAN and HSE06 on the channel's crystal in our DFT code (8 atoms): 26 s on 16 vCPUs (Intel Xeon).", "melt, quench and vibrations of the glass with PET-MAD, 6 runs (122 atoms): 1,939 to 2,261 s each on 4 vCPUs (AMD EPYC, Intel Xeon).", "r²SCAN relaxation of the glass in our DFT code, 6 runs (122 atoms): 97 to 336 s each on 16 vCPUs (AMD EPYC, Intel Xeon).", "levels of the glass in our DFT code, once with HSE06 and twice with dielectric-dependent PBE0, 6 runs (122 atoms): 254 to 381 s each on 16 vCPUs (Intel Xeon).", "melt and quench of the insulator on the channel with PET-MAD, 10 runs (239 atoms): 559 to 1,452 s each on 16 vCPUs (AMD EPYC, Intel Xeon).", "r²SCAN relaxation of the stack in our DFT code, 10 runs (239 atoms): 75 to 259 s each on 16 vCPUs (AMD EPYC, Intel Xeon)."]}